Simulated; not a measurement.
{"formula": "Ag7Te2S2", "space_group": "C2/m", "property": "Bader charges", "method": {"name": "r²SCAN, with Bader's analysis of the density", "program": "our DFT code", "known_error": "In our tests on over 100 crystals, our DFT code's and VASP's mean charges of an element differed by 0.01 e in the median, and by about 0.3 e at most, in perchlorates, where our DFT code's match a calculation with all the electrons."}, "notes": ["Sites are numbered by element in the order of the structure's list, and are given only where an element's atoms differ by 0.05 e or more.", "A Bader charge is not an oxidation state: in a salt it's usually smaller, and in an alloy it also counts how the atoms share the space.", "Our own script averages the atoms' charges, and gives any maximum of the density on a bond between two like atoms of a non-metal or metalloid to those atoms.", "Electrons between the atoms, as in an electride, count as an atom's unless the density has a maximum there.", "The values leave out spin–orbit coupling."], "values": {"mean_charges_e": {"Ag": 0.28, "Te": -0.3, "S": -0.68}, "charges_of_unlike_sites_e": {"Ag1": 0.5, "Ag2": 0.24, "Ag3": 0.25}, "mean_basin_volumes_Å3": {"Ag": 20.9, "Te": 31.5, "S": 22.2}}, "structure": {"cell": {"a": 9.743, "b": 13.404, "c": 4.163, "beta": 111.05}, "sites": [["Ag", "2a", 0, 0, 0], ["Ag", "4i", 0.3964, 0, 0.1885], ["Ag", "8j", 0.2417, 0.3218, 0.2418], ["Te", "4h", 0, 0.3058, 0.5], ["S", "4i", 0.17, 0, 0.6737]], "relaxed_in": "r²SCAN", "starting_structure": "a calculated one from the Alexandria database"}, "ground_state": {"method": "r²SCAN", "program": "our DFT code", "energy_above_hull_meV_per_atom": 95, "magnetic_order": "none"}, "run_times": {"this_property": ["Our DFT code, r²SCAN single point with Bader charges (11 atoms, 350 k-points): 27 s on 16 vCPUs (Intel Xeon)."]}}